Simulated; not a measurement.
{"formula": "CsRh5S8", "space_group": "C2/m", "property": "vacancy", "of": {"defect": "Cs vacancy", "charge": 0}, "method": {"name": "r²SCAN supercell, relaxed in a fixed cell", "program": "dft", "known_error": "In 25 pure metals the vacancy's energy was 0.3 eV from the measured one on average and up to 1.1 eV off, and five vacancies other than O's in compounds with a gap were 0.2 to 1.1 eV too low; no alloy or metallic compound was checked, and of magnetic compounds only two oxides, whose O vacancies were 0.3 and 0.9 eV too high."}, "notes": ["It is in a supercell of 84 atoms that repeats every 10.6 Å.", "In the compound the chemical potential of Cs is at most its element's, and wherever it is lower, the vacancy costs less by as much.", "This functional tends to spread holes that may really be localised, with a distortion and a deep level, and no starting structure was made to localise a single one.", "Only the neutral defect was calculated, though in a crystal with a gap a charged one may cost less."], "caution": "Some of these results are doubtful; see the notes after them.", "values": {"formation_energy_with_its_atom_put_in_its_element_eV": 2.56, "the_same_with_no_atom_moved_eV": 2.73, "element_as": "bcc Cs (space group Im-3m)", "change_of_net_moment_muB": null}, "structure": {"cell": {"a": 18.174, "b": 3.527, "c": 8.685, "beta": 105.73}, "sites": [["Cs", "2a", 0, 0, 0], ["Rh", "2d", 0, 0.5, 0.5], ["Rh", "4i", 0.1599, 0, 0.4728], ["Rh", "4i", 0.2028, 0, 0.8289], ["S", "4i", 0.0778, 0, 0.6349], ["S", "4i", 0.2619, 0, 0.3444], ["S", "4i", 0.323, 0, 0.0162], ["S", "4i", 0.412, 0, 0.6622]], "relaxed_in": "r²SCAN", "starting_structure": "a calculated one from the Alexandria database"}, "ground_state": {"method": "r²SCAN", "program": "dft", "energy_above_hull_meV_per_atom": 0, "magnetic_order": "none"}, "notes_on_the_results": {"notes": ["Relaxing moves the nearest atoms: 10 S by 0.01 Å inwards on average; 2 Cs by 0.25 Å inwards.", "It has no moment in this cell, where both spins share an odd number of electrons equally, though a lone vacancy would have at least one unpaired. The crystal's gap in r²SCAN is 0.64 eV, and the vacancy leaves 1.0 holes in the valence band or near it. Electrons or holes crowd the band of so small a cell, and an estimate of that, 0.04 eV, has been taken off the energy.", "A learned potential (PET-OMat) gave DFT its first guess, and found no other low minimum by pushing the atoms around this vacancy.", "The remaining notes are on the crystal's structure and ground state.", "At its size, the gap in r²SCAN is typically 20 to 40% too narrow, by our tests, and can be under half the real one."]}, "run_times": {"this_property": ["The learned potential PET-OMat, relaxations of a supercell with a vacancy (83 atoms, 1 defect position): 30 s on 16 vCPUs (Intel Xeon).", "r²SCAN relaxation in a fixed cell, 2 runs (12 k-points): 35 s (84 atoms, 5 steps) and 38 s (83 atoms, 6 steps) on 16 vCPUs (Intel Xeon).", "r²SCAN single point, 5 runs: from 13 s (14 atoms, 180 k-points) to 1.8 min (83 atoms, 12 k-points, spin-polarised) on 16 vCPUs, summing to 4.7 min.", "r²SCAN single point (14 atoms, 72 k-points): 33 s on 4 vCPUs (Intel Xeon).", "Together these used 1.7 vCPU-hours.", "Its runs, timed or not, include those on the perfect crystal, but not any shared ones behind its element's energy."]}}